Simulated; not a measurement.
{"formula": "Cs3Tl3PbI8", "space_group": "R-3m", "property": "orbital make-up of the electronic states", "method": {"name": "r²SCAN+rVV10, with Löwdin's projections of the states", "program": "our DFT code", "known_error": "In our tests on 61 crystals, our DFT code and VASP agreed within 0.05 eV on a centre and 1 point on a share nine times in ten, but another choice of orbitals often changes a share by 10 to 60% of itself, and typically moves a centre by 0.1 eV, or by 0.3 for an early metal's d and 0.7 for a metal's p."}, "notes": ["Our DFT code projects the states on free atoms' orbitals, made orthogonal by Löwdin's method, and our own script averages over energy, so counts and shares are approximate.", "A shell's centre is the mean energy of the middle 80% of its filled states, over all its element's atoms, and its marks are the means around their 10% and 90% points. Its count includes its share of the bonds, so a formally empty shell has one too.", "Energies are from the valence-band top, and states are counted down to −17 eV. A shell may have gaps between its marks, so its centre is a mean and needn't be a level. Weight in a distant band can pull a mark far out, and the centre too.", "The shares of the highest filled and the lowest empty state are means over any states that are degenerate with them. Those within 0.3 eV can differ, since a flatter band nearby can outweigh that state.", "The rest of the states lies in shells that aren't named, such as most elements' outer s, or in no orbital, as between the atoms. Most metals' empty p shells aren't projected on, so their neighbours' counts and shares take in part of that weight.", "The empty d shell of Cs isn't projected on, so the other atoms' shares take in part of that weight.", "These states are calculated without spin–orbit coupling, which would split Cs 5p, I 5p, Pb 6p and Tl 6p.", "The remaining notes are on the crystal's structure and ground state.", "Without spin–orbit coupling, the gap in r²SCAN+rVV10 of a halide of Tl or Pb is typically about 10% too narrow.", "With spin–orbit coupling a gap in r²SCAN+rVV10 is usually too narrow, so it needn't be nearer the real one than the gap without."], "structure": {"cell": {"a": 9.954, "c": 26.634}, "sites": [["Cs", "9d", 0.5, 0, 0.5], ["Tl", "9e", 0.5, 0, 0], ["Pb", "3a", 0, 0, 0], ["I", "6c", 0, 0, 0.2587], ["I", "18h", 0.1554, 0.8446, 0.0698]], "relaxed_in": "r²SCAN+rVV10", "starting_structure": "a calculated one from the Alexandria database"}, "values": {"filled_shells": {"Cs 5p": {"electrons_per_atom": 6.0, "centre_eV": -7.51, "lower_mark_eV": -7.6, "upper_mark_eV": -7.4}, "Tl 6s": {"electrons_per_atom": 2.0, "centre_eV": -3.62, "lower_mark_eV": -4.3, "upper_mark_eV": -0.1}, "Tl 6p": {"electrons_per_atom": 0.9, "centre_eV": null, "lower_mark_eV": null, "upper_mark_eV": -1.0}, "Pb 6s": {"electrons_per_atom": 2.0, "centre_eV": -6.68, "lower_mark_eV": -8.1, "upper_mark_eV": -1.7}, "Pb 6p": {"electrons_per_atom": 1.6, "centre_eV": null, "lower_mark_eV": null, "upper_mark_eV": -1.6}, "I 5p": {"electrons_per_atom": 5.5, "centre_eV": -1.08, "lower_mark_eV": -2.3, "upper_mark_eV": -0.3}}, "shares_within_0.3_eV_of_the_valence_band_top_percent": {"I 5p": 77, "Tl 6s": 17, "Pb 6s": 3, "the rest": 2}, "shares_within_0.3_eV_of_the_conduction_band_bottom_percent": {"Tl 6p": 38, "Pb 6p": 37, "I 5p": 7, "the rest": 18}, "shares_of_the_highest_filled_state_percent": {"I 5p": 76, "Tl 6s": 22, "the rest": 1}, "shares_of_the_lowest_empty_state_percent": {"Tl 6p": 39, "Pb 6p": 34, "I 5p": 4, "the rest": 23}}, "ground_state": {"method": "r²SCAN+rVV10", "program": "our DFT code", "energy_above_hull_meV_per_atom": 55, "magnetic_order": "none"}, "notes_on_the_results": {"notes": ["Part of Tl 6p lies far down, among the s bands, which pull its lower mark down to −11.4 eV, and can pull its centre too, which comes out at −2.91 eV, so neither is given as a value.", "Part of Pb 6p lies far down, among the s bands, which pull its lower mark down to −10.1 eV, and can pull its centre too, which comes out at −2.71 eV, so neither is given as a value.", "The highest energy at which Cs 5p holds most of the states is −7.36 eV, and the next band begins 0.25 eV above that."]}, "run_times": {"this_property": ["Our DFT code, r²SCAN+rVV10 single point with density of states (15 atoms, 3×3×3 k-mesh, 7×7×7 k-mesh for the density of states): 23 s on 16 vCPUs (AMD EPYC)."]}}